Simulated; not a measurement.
{"material": "CuAu(101) on WO₃(010) (monoclinic tungsten trioxide structure)", "family": "metal films on oxides and halides", "design": {"metal": "CuAu(101)", "substrate": "WO3(010)"}, "interface": "CuAu(101) on WO₃(010) (monoclinic tungsten trioxide structure)", "metal_structure": "L1₀", "model": "A clean film on a clean face, at 0 K. It is strained to a common cell with at least six of its atoms to a layer, and never to a smaller one or a multiple of that, even where the two lattices match, so it usually meets the face at many different sites. The work of adhesion is the work to part them, or twice the metal's surface energy if that is less. The contact angle follows from it by the Young–Dupré equation.", "method": "r²SCAN+rVV10 with PAW at 450 eV, in the DFT code. The learned potential PET-MAD searched for the face's reconstruction and the film's placing, and DFT relaxed the lowest that it found, with the ceramic's lower half held and the film's outer layers rigid. There is no dipole correction. Each material's crystal and surface energy, and an insulator's band edges, were calculated once beforehand, and aren't among this design's timed runs.", "check_against_measurements": {"summary": "The work of adhesion was compared with published wetting, mostly read at second hand (Harding 1970, Ogino 1973, Li 1992, Gladkikh 2015, and others). Nearly all is of liquid drops, whose works were divided by 0.78, the median ratio of the liquids' measured tensions to the calculated surface energies. On 46 pairs, changes were 0.73 J/m² off, against 0.84 for predicting none, but changes of substrate alone were no better than predicting none, and Fe, Co and Ni on silica came out about 1 J/m² too low. So the least change is supported only for a change of metal. A single contact angle, fitted to all pairs, does better, at 0.60. Pairs that reacted in the laboratory were left out, though some are allowed here, such as Ti on MgO. The angle was not scored, and the height and the barrier are unchecked. Three pairs that were found later, on Y₂O₃ and BaTiO₃, were missed by 0.4 to 0.6 J/m², and leave those figures nearly as they are. Only 16 of the listed crystals were compared, so the rest are unchecked, as are films of Sb, Bi and compounds.", "properties": {"work of adhesion": {"bar": "missed, with an error in a change of 0.73 J/m² where at most 0.45 was allowed, and 73% of signs right where 80% were needed", "least_change_taken_as_resolved": "0.8 J/m²"}}, "failed": {"a work of adhesion's change between two substrates": "an error in a change of 0.68 J/m², against a bar of 0.45 and 0.60 for predicting no change"}}, "known_limit": "The work to part is the strained film's, while the metal's surface energy is the unstrained one. The contact angle, the cap on the work of adhesion and any interface energy therefore mix the two, and may be biased where the strain changes the film's area by over 5%, as it does in this cell. The size of that bias wasn't calculated.", "warnings": ["To fit the cell, the film is strained by over 7% in one direction, far more than a thick film would hold. The work to part is that strained film's, while the metal's surface energy, which sets the contact angle and caps the work of adhesion, is the unstrained one.", "A barrier below about 1 eV may be no barrier at all, since r²SCAN's Fermi level stops near its own conduction edge, which lies up to 0.8 eV below HSE06's.", "There is no Hubbard U, and no spin unless the metal is a magnet, so electrons that pass to the oxide's cations are poorly described.", "The film is perfectly ordered, and none of its elements is let gather at a face. Its contact angle is only formal."], "work_of_adhesion_J_per_m2": 0.65, "work_to_part_J_per_m2": 0.65, "work_to_part_before_sides_relax_J_per_m2": 1.02, "work_to_part_by_PET_MAD_J_per_m2": 0.38, "given_back_as_sides_relax_J_per_m2": {"film": 0.1, "ceramic": 0.28}, "contact_angle_degrees": 123, "metal_surface_energy_J_per_m2": 1.41, "ceramic_surface_energy_mean_of_both_faces_J_per_m2": 0.78, "first_layer_above_highest_ceramic_atom_angstrom": 1.42, "first_layer_to_nearest_ceramic_atom": {"Au–O": {"least_angstrom": 2.47, "mean_angstrom": 2.97, "film_atoms": 8, "film_atoms_near_the_least": 5, "near_means_within_angstrom": 0.35}, "Au–W": {"least_angstrom": 3.74, "mean_angstrom": 3.96, "film_atoms": 8, "film_atoms_near_the_least": 6, "near_means_within_angstrom": 0.35}, "Cu–O": {"least_angstrom": 1.96, "mean_angstrom": 2.56, "film_atoms": 8, "film_atoms_near_the_least": 5, "near_means_within_angstrom": 0.35}, "Cu–W": {"least_angstrom": 3.45, "mean_angstrom": 3.76, "film_atoms": 8, "film_atoms_near_the_least": 5, "near_means_within_angstrom": 0.35}}, "in_the_top_angstrom_of_a_cell_of_the_bare_face": "2 O", "area_angstrom2": 110.9, "film_principal_strains": [0.0792, -0.0052], "angle_as_laid_between_film_shortest_in_plane_bond_and_face_shortest_repeat_degrees": 19.4, "k_mesh": [3, 3, 1], "electron_barrier_with_HSE06_edges_eV": 0.09, "ceramic_HSE06_gap_on_its_mesh_eV": 3.1, "barrier_range_over_the_middle_atoms_eV": 0.51, "barrier_definition": "The bulk's HSE06 conduction edge, lined up on the electrostatic potential at the slab's middle atoms, less the slab's r²SCAN+rVV10 Fermi level. The range is the span of those atoms' line-ups. That span is between single sites of a thin, relaxed slab, and isn't the mean's error. In 173 test designs the innermost atoms alone moved the mean by at most about 0.25 eV.", "bulk_HSE06_and_r2SCAN_edges_seconds_on_16_CPUs": 1172, "crystals": ["WO₃ is indexed in P21/c, with a = 7.277 Å, b = 7.432 Å, c = 10.402 Å, β = 132.9°, as DFT relaxed it. It started from the Crystallography Open Database's entry 2106382, which PET-MAD relaxed first.", "CuAu is indexed in P4/mmm, with a = 2.845 Å, c = 3.533 Å, as DFT relaxed it. It started from the Crystallography Open Database's entry 9004223, which PET-MAD relaxed first."], "structure_relaxed_by_PET_MAD": {"cell_angstrom": [[-10.402, 0.0, 0.0], [-0.491, -10.657, 0.0], [0.0, 0.0, 35.004]], "elements": ["O", "O", "O", "O", "O", "O", "O", "O", "O", "O", "W", "W", "O", "O", "W", "W", "W", "W", "O", "O", "W", "W", "O", "O", "O", "O", "O", "O", "O", "O", "O", "O", "O", "O", "O", "O", "O", "O", "O", "O", "O", "O", "W", "W", "O", "O", "W", "W", "W", "W", "O", "O", "W", "W", "O", "O", "O", "O", "O", "O", "O", "O", "O", "O", "O", "O", "O", "O", "O", "O", "O", "O", "O", "O", "W", "W", "O", "O", "W", "W", "W", "W", "O", "O", "W", "W", "O", "O", "O", "O", "O", "O", "O", "O", "O", "O", "O", "O", "O", "O", "O", "O", "O", "O", "O", "O", "W", "W", "O", "O", "W", "W", "W", "W", "O", "O", "W", "W", "O", "O", "O", "O", "O", "O", "O", "O", "O", "O", "Cu", "Cu", "Cu", "Cu", "Cu", "Cu", "Cu", "Cu", "Au", "Au", "Au", "Au", "Au", "Au", "Au", "Au", "Cu", "Cu", "Cu", "Cu", "Cu", "Cu", "Cu", "Cu", "Au", "Au", "Au", "Au", "Au", "Au", "Au", "Au", "Cu", "Cu", "Cu", "Cu", "Cu", "Cu", "Cu", "Cu", "Au", "Au", "Au", "Au", "Au", "Au", "Au", "Au", "Cu", "Cu", "Cu", "Cu", "Cu", "Cu", "Cu", "Cu", "Au", "Au", "Au", "Au", "Au", "Au", "Au", "Au"], "positions_angstrom": [[-8.377, -10.39, 5.506], [-2.93, -5.062, 5.506], [-5.122, -7.87, 5.5], [-10.078, -2.541, 5.5], [-6.612, -3.973, 7.449], [-1.656, -9.302, 7.449], [-1.372, -1.205, 7.168], [-6.818, -6.534, 7.168], [-6.393, -1.299, 7.172], [-1.437, -6.628, 7.172], [-2.588, -0.074, 7.977], [-8.034, -5.403, 7.977], [-6.759, -9.204, 7.33], [-1.313, -3.875, 7.33], [-5.461, -2.696, 7.947], [-0.505, -8.024, 7.947], [-5.316, -7.783, 7.171], [-10.271, -2.454, 7.171], [-3.939, -1.248, 7.955], [-9.386, -6.576, 7.955], [-8.098, -10.426, 7.167], [-2.652, -5.098, 7.167], [-4.166, -9.262, 7.634], [-9.122, -3.933, 7.634], [-9.434, -9.123, 7.674], [-3.988, -3.794, 7.674], [-4.087, -6.492, 7.599], [-9.043, -1.163, 7.599], [-5.77, -2.612, 9.642], [-0.814, -7.94, 9.642], [-2.152, -0.018, 9.65], [-7.598, -5.347, 9.65], [-7.841, -10.633, 9.49], [-2.395, -5.304, 9.49], [-5.746, -7.77, 9.48], [-0.299, -2.441, 9.48], [-4.104, -1.154, 11.272], [-9.55, -6.483, 11.272], [-4.126, -9.114, 11.218], [-9.081, -3.785, 11.218], [-9.368, -9.124, 11.185], [-3.922, -3.795, 11.185], [-2.76, -0.066, 11.748], [-8.206, -5.394, 11.748], [-9.214, -1.071, 11.279], [-4.259, -6.399, 11.279], [-5.391, -2.744, 11.793], [-0.436, -8.072, 11.793], [-5.416, -7.758, 11.188], [-10.371, -2.43, 11.188], [-1.587, -9.434, 11.836], [-6.543, -4.106, 11.836], [-8.059, -10.465, 11.204], [-2.613, -5.136, 11.204], [-1.448, -1.425, 11.801], [-6.894, -6.754, 11.801], [-6.691, -1.37, 11.801], [-1.736, -6.699, 11.801], [-6.713, -9.351, 11.624], [-1.267, -4.022, 11.624], [-4.888, -2.607, 13.429], [-10.335, -7.936, 13.429], [-3.487, -10.547, 13.436], [-8.442, -5.219, 13.436], [-8.688, -10.547, 13.567], [-3.242, -5.219, 13.567], [-5.134, -7.936, 13.574], [-10.089, -2.607, 13.574], [-6.477, -4.053, 15.375], [-1.521, -9.372, 15.347], [-1.519, -1.39, 15.186], [-6.969, -6.701, 15.187], [-6.661, -1.462, 15.181], [-1.692, -6.799, 15.166], [-2.893, -10.46, 15.69], [-7.85, -5.134, 15.748], [-6.793, -9.455, 15.177], [-1.342, -4.111, 15.197], [-5.155, -2.46, 15.711], [-10.591, -7.779, 15.723], [-5.666, -8.069, 15.192], [-0.205, -2.734, 15.199], [-4.036, -1.088, 15.66], [-9.479, -6.398, 15.675], [-7.95, -0.09, 15.241], [-2.993, -5.428, 15.238], [-4.19, -9.137, 15.816], [-9.128, -3.796, 15.812], [-9.314, -9.121, 15.765], [-3.882, -3.808, 15.788], [-4.347, -6.502, 15.732], [-9.31, -1.159, 15.734], [-5.511, -2.421, 17.469], [-0.478, -7.784, 17.492], [-2.671, -10.693, 17.443], [-7.682, -5.31, 17.516], [-7.36, -0.048, 17.398], [-2.309, -5.43, 17.297], [-6.128, -7.911, 17.317], [-0.524, -2.604, 17.432], [-3.871, -1.115, 19.3], [-9.304, -6.476, 19.36], [-4.143, -9.083, 18.907], [-9.202, -3.793, 19.436], [-9.259, -9.213, 19.405], [-3.906, -3.868, 18.944], [-2.897, -10.386, 19.516], [-7.827, -5.13, 19.634], [-9.152, -1.216, 19.158], [-4.212, -6.529, 19.06], [-5.05, -2.473, 19.508], [-10.538, -7.792, 19.577], [-5.671, -8.03, 18.965], [-0.272, -2.684, 19.13], [-1.487, -9.258, 19.448], [-6.514, -3.916, 19.529], [-7.756, -0.086, 19.075], [-2.824, -5.386, 18.936], [-1.262, -1.283, 19.855], [-6.668, -6.658, 19.724], [-6.547, -1.263, 19.857], [-1.621, -6.563, 19.688], [-6.711, -9.363, 19.581], [-1.457, -3.975, 19.602], [-4.703, -2.862, 21.208], [-10.571, -7.845, 21.361], [-3.363, -10.049, 21.198], [-7.984, -5.214, 21.446], [-17.008, -4.838, 22.922], [-9.168, -5.993, 22.932], [-17.08, -10.175, 23.064], [-11.771, -7.465, 22.9], [-9.347, -11.376, 23.058], [-14.302, -8.921, 22.822], [-12.127, -12.768, 23.042], [-14.245, -3.533, 22.849], [-9.25, -3.274, 22.929], [-11.71, -4.781, 22.952], [-8.936, -8.819, 23.02], [-14.204, -6.248, 22.948], [-11.694, -10.21, 23.094], [-16.706, -7.6, 22.954], [-14.576, -11.59, 23.144], [-17.455, -12.792, 23.025], [-17.97, -3.209, 25.122], [-10.167, -4.476, 25.113], [-18.034, -8.498, 25.151], [-12.8, -5.804, 25.127], [-10.312, -9.762, 25.162], [-15.422, -7.143, 25.144], [-13.031, -11.124, 25.157], [-15.81, -12.494, 25.152], [-18.001, -5.874, 25.126], [-10.239, -7.113, 25.072], [-18.24, -11.168, 25.209], [-12.903, -8.446, 25.085], [-10.559, -12.469, 25.192], [-15.522, -9.798, 25.138], [-12.813, -3.162, 25.117], [-15.43, -4.498, 25.027], [-16.494, -5.522, 27.288], [-8.754, -6.854, 27.288], [-16.74, -10.85, 27.288], [-11.416, -8.186, 27.288], [-9.0, -12.183, 27.288], [-14.078, -9.518, 27.288], [-11.171, -2.858, 27.288], [-13.833, -4.19, 27.288], [-8.632, -4.19, 27.288], [-11.294, -5.522, 27.288], [-8.877, -9.518, 27.288], [-13.955, -6.854, 27.288], [-11.539, -10.851, 27.288], [-16.617, -8.186, 27.288], [-14.201, -12.183, 27.288], [-16.372, -2.858, 27.288], [-17.445, -3.95, 29.504], [-9.705, -5.282, 29.504], [-17.69, -9.278, 29.504], [-12.367, -6.614, 29.504], [-9.951, -10.61, 29.504], [-15.029, -7.946, 29.504], [-12.612, -11.942, 29.504], [-14.783, -2.617, 29.504], [-17.568, -6.614, 29.504], [-9.828, -7.946, 29.504], [-17.813, -11.942, 29.504], [-12.49, -9.278, 29.504], [-9.583, -2.617, 29.504], [-15.151, -10.61, 29.504], [-12.244, -3.95, 29.504], [-14.906, -5.282, 29.504]]}, "structure_relaxed_by_DFT": {"cell_angstrom": [[-10.402, 0.0, 0.0], [-0.491, -10.657, 0.0], [0.0, 0.0, 35.004]], "elements": ["O", "O", "O", "O", "O", "O", "O", "O", "O", "O", "W", "W", "O", "O", "W", "W", "W", "W", "O", "O", "W", "W", "O", "O", "O", "O", "O", "O", "O", "O", "O", "O", "O", "O", "O", "O", "O", "O", "O", "O", "O", "O", "W", "W", "O", "O", "W", "W", "W", "W", "O", "O", "W", "W", "O", "O", "O", "O", "O", "O", "O", "O", "O", "O", "O", "O", "O", "O", "O", "O", "O", "O", "O", "O", "W", "W", "O", "O", "W", "W", "W", "W", "O", "O", "W", "W", "O", "O", "O", "O", "O", "O", "O", "O", "O", "O", "O", "O", "O", "O", "O", "O", "O", "O", "O", "O", "W", "W", "O", "O", "W", "W", "W", "W", "O", "O", "W", "W", "O", "O", "O", "O", "O", "O", "O", "O", "O", "O", "Cu", "Cu", "Cu", "Cu", "Cu", "Cu", "Cu", "Cu", "Au", "Au", "Au", "Au", "Au", "Au", "Au", "Au", "Cu", "Cu", "Cu", "Cu", "Cu", "Cu", "Cu", "Cu", "Au", "Au", "Au", "Au", "Au", "Au", "Au", "Au", "Cu", "Cu", "Cu", "Cu", "Cu", "Cu", "Cu", "Cu", "Au", "Au", "Au", "Au", "Au", "Au", "Au", "Au", "Cu", "Cu", "Cu", "Cu", "Cu", "Cu", "Cu", "Cu", "Au", "Au", "Au", "Au", "Au", "Au", "Au", "Au"], "positions_angstrom": [[-8.377, -10.39, 5.506], [-2.93, -5.062, 5.506], [-5.122, -7.87, 5.5], [-10.078, -2.541, 5.5], [-6.612, -3.973, 7.449], [-1.656, -9.302, 7.449], [-1.372, -1.205, 7.168], [-6.818, -6.534, 7.168], [-6.393, -1.299, 7.172], [-1.437, -6.628, 7.172], [-2.588, -0.074, 7.977], [-8.034, -5.403, 7.977], [-6.759, -9.204, 7.33], [-1.313, -3.875, 7.33], [-5.461, -2.696, 7.947], [-0.505, -8.024, 7.947], [-5.316, -7.783, 7.171], [-10.271, -2.454, 7.171], [-3.939, -1.248, 7.955], [-9.386, -6.576, 7.955], [-8.098, -10.426, 7.167], [-2.652, -5.098, 7.167], [-4.166, -9.262, 7.634], [-9.122, -3.933, 7.634], [-9.434, -9.123, 7.674], [-3.988, -3.794, 7.674], [-4.087, -6.492, 7.599], [-9.043, -1.163, 7.599], [-5.77, -2.612, 9.642], [-0.814, -7.94, 9.642], [-2.152, -0.018, 9.65], [-7.598, -5.347, 9.65], [-7.841, -10.633, 9.49], [-2.395, -5.304, 9.49], [-5.746, -7.77, 9.48], [-0.299, -2.441, 9.48], [-4.104, -1.154, 11.272], [-9.55, -6.483, 11.272], [-4.126, -9.114, 11.218], [-9.081, -3.785, 11.218], [-9.368, -9.124, 11.185], [-3.922, -3.795, 11.185], [-2.76, -0.066, 11.748], [-8.206, -5.394, 11.748], [-9.214, -1.071, 11.279], [-4.259, -6.399, 11.279], [-5.391, -2.744, 11.793], [-0.436, -8.072, 11.793], [-5.416, -7.758, 11.188], [-10.371, -2.43, 11.188], [-1.587, -9.434, 11.836], [-6.543, -4.106, 11.836], [-8.059, -10.465, 11.204], [-2.613, -5.136, 11.204], [-1.448, -1.425, 11.801], [-6.894, -6.754, 11.801], [-6.691, -1.37, 11.801], [-1.736, -6.699, 11.801], [-6.713, -9.351, 11.624], [-1.267, -4.022, 11.624], [-4.888, -2.607, 13.429], [-10.335, -7.936, 13.429], [-3.487, -10.547, 13.436], [-8.442, -5.219, 13.436], [-8.688, -10.547, 13.567], [-3.242, -5.219, 13.567], [-5.134, -7.936, 13.574], [-10.089, -2.607, 13.574], [-6.478, -4.039, 15.377], [-1.526, -9.363, 15.358], [-1.502, -1.376, 15.173], [-6.955, -6.692, 15.161], [-6.661, -1.439, 15.165], [-1.698, -6.778, 15.155], [-2.885, -10.474, 15.726], [-7.843, -5.146, 15.762], [-6.795, -9.439, 15.186], [-1.346, -4.096, 15.194], [-5.185, -2.445, 15.743], [-10.621, -7.766, 15.752], [-5.646, -8.06, 15.205], [-0.186, -2.728, 15.21], [-4.031, -1.085, 15.679], [-9.479, -6.396, 15.682], [-7.953, -0.062, 15.249], [-2.996, -5.399, 15.249], [-4.178, -9.134, 15.816], [-9.12, -3.793, 15.8], [-9.334, -9.11, 15.759], [-3.9, -3.796, 15.791], [-4.348, -6.492, 15.714], [-9.309, -1.151, 15.715], [-5.562, -2.403, 17.475], [-0.517, -7.778, 17.496], [-2.648, -10.705, 17.459], [-7.671, -5.321, 17.508], [-7.406, -0.039, 17.384], [-2.339, -5.419, 17.29], [-6.061, -7.838, 17.302], [-0.47, -2.556, 17.412], [-3.884, -1.151, 19.311], [-9.302, -6.498, 19.363], [-4.175, -9.127, 18.908], [-9.238, -3.829, 19.441], [-9.313, -9.229, 19.435], [-3.966, -3.882, 18.946], [-2.947, -10.427, 19.56], [-7.882, -5.168, 19.679], [-9.139, -1.224, 19.181], [-4.186, -6.541, 19.107], [-5.117, -2.509, 19.552], [-10.591, -7.81, 19.639], [-5.626, -7.97, 18.963], [-0.224, -2.626, 19.117], [-1.538, -9.238, 19.494], [-6.562, -3.904, 19.544], [-7.734, -0.034, 19.081], [-2.796, -5.333, 18.951], [-1.275, -1.279, 19.889], [-6.675, -6.647, 19.747], [-6.544, -1.231, 19.877], [-1.608, -6.532, 19.706], [-6.743, -9.321, 19.502], [-1.476, -3.932, 19.528], [-4.747, -2.88, 21.236], [-10.57, -7.805, 21.407], [-3.405, -10.07, 21.226], [-8.009, -5.213, 21.476], [-16.869, -4.964, 22.818], [-9.266, -5.881, 22.903], [-17.13, -10.262, 22.934], [-11.896, -7.422, 22.854], [-9.304, -11.337, 22.914], [-14.25, -8.847, 22.762], [-12.23, -12.747, 22.917], [-14.125, -3.521, 22.783], [-9.352, -3.202, 22.809], [-11.746, -4.774, 22.883], [-8.907, -8.79, 22.938], [-14.282, -6.194, 22.865], [-11.672, -10.201, 23.037], [-16.678, -7.687, 22.895], [-14.644, -11.57, 23.067], [-17.498, -12.896, 22.977], [-18.063, -3.228, 25.031], [-10.154, -4.446, 25.017], [-18.06, -8.506, 25.081], [-12.832, -5.802, 25.039], [-10.313, -9.72, 25.086], [-15.461, -7.071, 25.081], [-13.071, -11.113, 25.063], [-15.844, -12.431, 25.086], [-18.01, -5.89, 25.006], [-10.258, -7.099, 24.966], [-18.256, -11.189, 25.099], [-12.911, -8.46, 25.014], [-10.588, -12.419, 25.053], [-15.557, -9.748, 25.006], [-12.811, -3.15, 25.036], [-15.461, -4.434, 24.935], [-16.472, -5.569, 27.172], [-8.732, -6.901, 27.172], [-16.718, -10.897, 27.172], [-11.394, -8.233, 27.172], [-8.978, -12.23, 27.172], [-14.056, -9.565, 27.172], [-11.149, -2.904, 27.172], [-13.81, -4.236, 27.172], [-8.61, -4.237, 27.172], [-11.272, -5.569, 27.172], [-8.855, -9.565, 27.172], [-13.933, -6.901, 27.172], [-11.517, -10.897, 27.172], [-16.595, -8.233, 27.172], [-14.179, -12.23, 27.172], [-16.35, -2.904, 27.172], [-17.423, -3.996, 29.388], [-9.683, -5.328, 29.388], [-17.668, -9.325, 29.388], [-12.345, -6.661, 29.388], [-9.928, -10.657, 29.388], [-15.007, -7.993, 29.388], [-12.59, -11.989, 29.388], [-14.761, -2.664, 29.388], [-17.546, -6.661, 29.388], [-9.806, -7.993, 29.388], [-17.791, -11.989, 29.388], [-12.468, -9.325, 29.388], [-9.56, -2.664, 29.388], [-15.129, -10.657, 29.388], [-12.222, -3.996, 29.388], [-14.884, -5.328, 29.388]]}, "run_times": ["search of a film's placings with PET-MAD (192 atoms): 330 s on 16 vCPUs (AMD EPYC).", "r²SCAN+rVV10 relaxation of a slab, 5 runs (64 to 192 atoms): 107 to 1,100 s each on 16 vCPUs (AMD EPYC, Intel Xeon).", "r²SCAN+rVV10 levels of a slab (192 atoms): 247 s on 16 vCPUs (AMD EPYC)."]}